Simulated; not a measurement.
{"formula": "Cu6Au8Ga", "space_group": "R-3", "property": "Mössbauer parameters", "of": {"nucleus": "197Au"}, "method": {"name": "r²SCAN", "program": "dft", "known_error": "Those of linear gold(I) were 11 to 38% too small, and those of square-planar gold(III) up to 1.9 mm/s off, most of all where the measured one is near zero."}, "notes": ["Spin–orbit coupling is left out, which can move the gradients at and beside Au. In our tests it moved some heavy elements' by next to nothing, and Bi's in Bi₂Se₃ by over half."], "structure": {"cell": {"a": 7.314, "c": 15.728}, "sites": [["Cu", "18f", -0.0002, 0.3205, 0.9497], ["Au", "6c", 0, 0, 0.3345], ["Au", "18f", 0.006, 0.6752, 0.2163], ["Ga", "3a", 0, 0, 0]], "relaxed_in": "r²SCAN", "starting_structure": "a calculated one from the Alexandria database"}, "values": {"sites": {"Au1": {"isomer_shift_mm_per_s": null, "quadrupole_splitting_mm_per_s": 1.25, "Vzz_1e21_V_per_m2": 11.8, "asymmetry": 0, "Vzz_axis": "along c"}, "Au2": {"isomer_shift_mm_per_s": null, "quadrupole_splitting_mm_per_s": -0.77, "Vzz_1e21_V_per_m2": -7.2, "asymmetry": 0.24, "Vzz_axis": "along c (towards a neighbouring Cu)"}}}, "ground_state": {"method": "r²SCAN", "program": "dft", "energy_above_hull_meV_per_atom": 90, "magnetic_order": "none"}, "notes_on_the_results": {"notes": ["The parameters are for atoms at rest. Velocities are for the γ ray of 77.3 keV. The splitting has the sign of eQVzz, for the ground level's tabulated quadrupole moment Q of +547 mb (Stone, IAEA, INDC(NDS)-0833, 2021). A site's number counts its element's sites in the structure's order.", "At Au1 the isomer shift comes out as +1.77 mm/s.", "At Au2 the isomer shift comes out as +1.66 mm/s.", "By Löwdin's projections in the DFT code, Au1's d orbitals hold 9.78 electrons, and dxy + dx²−y² − (dxz + dyz)/2 − dz² is −0.05, with z along the axis of Vzz; Au2's d orbitals hold 9.76 electrons, and dxy + dx²−y² − (dxz + dyz)/2 − dz² is +0.02, with z along the axis of Vzz. These counts move charge from anions to cations, so they compare only between sites with like neighbours, and to about 0.03 electron. A positive imbalance makes Vzz more positive, but uneven p orbitals, which aren't counted, often outweigh it.", "The isomer shift is against a source in Pt, from the density at the nucleus by a straight line that is fitted to the measured shifts of 12 sites. It misses those by nearly a fifth of their range, so the shift isn't given as a value."]}, "run_times": {"this_property": ["r²SCAN single point with electric field gradients (15 atoms, 784 k-points): 35 s on 16 vCPUs (Intel Xeon).", "r²SCAN single point with electric field gradients on a coarser k-mesh as a check (15 atoms, 448 k-points): 72 s on 4 vCPUs (Intel Xeon).", "r²SCAN single point (15 atoms, 448 k-points): 15 s on 16 vCPUs (AMD EPYC).", "Together these used 18 vCPU-minutes."]}}